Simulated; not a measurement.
{"formula": "Sr2Ni(SeO3)3", "space_group": "P-1", "property": "phonon spectrum", "method": {"name": "harmonic phonons by finite displacements in r²SCAN+U", "program": "The DFT code for the forces and phonopy 4.13 for the interpolation, with our own scripts for the force constants and sums", "known_error": "In our tests of r²SCAN on magnetic insulators, mostly with a U, the highest optical frequency at Γ, without any longitudinal shift, was typically 1% from the measured one and at worst 35% (17 crystals), and the entropy, which lacks the spins' part, up to 22% too low (4)."}, "notes": ["The force constants are from frozen waves at 8 distinct wavevectors, on a superlattice that is at least 14 Å across.", "The LO–TO splitting is from Born charges and ε∞ found by perturbation theory with PBEsol+U, on the crystal as relaxed in PBEsol+U, with a U of 6.2 eV on Ni, so the longitudinal modes and the highest frequency are less sure than the rest.", "The optical frequencies at Γ are without the shift of the longitudinal modes.", "The sums over the modes are given whether or not the crystal survives to each temperature, and leave out anharmonicity, thermal expansion and the spins' part.", "An instability between the calculated wavevectors could be missed, as could a weak one to a uniform strain.", "The Debye temperature is that of a Debye spectrum with the same mean frequency, and can lie far from the usual one, which rests on the sound waves.", "The dispersion's lines are in the reciprocal axes of the conventional cell, and run from Γ up to the wave that doubles the primitive cell. A point with * is interpolated, which is least sure for the lowest branches, and can make a real mode imaginary. At ζ = 0 the longitudinal modes have their shift for that direction.", "Wavevectors q are in the reciprocal axes of the conventional cell.", "The remaining notes are on the crystal's structure and ground state.", "In our tests on oxides of divalent Mn or Ni, the gap in r²SCAN with a U was mostly too narrow, by up to 1.8 eV.", "r²SCAN+U can choose the wrong magnetic order, or give one to a crystal that really has none."], "structure": {"cell": {"a": 7.305, "b": 7.622, "c": 8.732, "alpha": 103.06, "beta": 105.59, "gamma": 95.25}, "sites": [["Sr", "2i", 0.1264, 0.4826, 0.3049], ["Sr", "2i", 0.2556, 0.9148, 0.1107], ["Ni", "2i", 0.4046, 0.6648, 0.7468], ["Se", "2i", 0.1375, 0.9165, 0.7043], ["Se", "2i", 0.2666, 0.3625, 0.9117], ["Se", "2i", 0.4042, 0.2128, 0.5448], ["O", "2i", 0.0091, 0.1239, 0.1815], ["O", "2i", 0.026, 0.2949, 0.854], ["O", "2i", 0.135, 0.6979, 0.5973], ["O", "2i", 0.2697, 0.589, 0.9097], ["O", "2i", 0.328, 0.3612, 0.1139], ["O", "2i", 0.3352, 0.4229, 0.5731], ["O", "2i", 0.3573, 0.9443, 0.849], ["O", "2i", 0.3709, 0.7503, 0.3266], ["O", "2i", 0.4372, 0.187, 0.3566]], "relaxed_in": "r²SCAN+U (U = 2.4 eV on Ni)", "starting_structure": "a calculated one from the Materials Project"}, "values": {"has_imaginary_modes": false, "highest_frequency_cm-1": 851, "optical_frequencies_at_gamma_cm-1": [59, 63, 79, 82, 84, 90, 93, 96, 100, 102, 103, 105, 108, 114, 118, 119, 121, 124, 127, 132, 135, 141, 148, 150, 155, 156, 163, 167, 169, 170, 179, 180, 181, 194, 200, 207, 209, 214, 222, 224, 229, 236, 237, 252, 253, 258, 263, 278, 281, 296, 308, 336, 344, 347, 353, 395, 399, 413, 416, 423, 432, 435, 440, 455, 458, 464, 476, 478, 496, 689, 691, 706, 713, 718, 732, 736, 742, 765, 770, 788, 794, 801, 809, 814, 815, 843, 845], "highest_longitudinal_frequency_at_gamma_cm-1": 849, "frequencies_at_zone_boundary_cm-1": {"q = (0, 1/2, 0)": [38, 46, 54, 70, 71, 73, 78, 83, 87, 90, 94, 98, 101, 103, 105, 109, 112, 116, 117, 121, 122, 129, 137, 137, 142, 144, 147, 153, 155, 160, 163, 163, 168, 175, 180, 180, 200, 206, 210, 216, 217, 226, 229, 234, 238, 239, 248, 253, 257, 261, 277, 283, 296, 312, 342, 346, 349, 355, 400, 404, 412, 414, 422, 431, 436, 443, 460, 463, 475, 479, 482, 497, 687, 698, 699, 720, 723, 734, 739, 754, 761, 789, 795, 800, 803, 805, 815, 820, 843, 844], "q = (0, 0, 1/2)": [39, 50, 55, 58, 60, 61, 82, 82, 85, 93, 94, 97, 100, 106, 107, 108, 110, 116, 121, 122, 124, 129, 132, 133, 141, 145, 148, 152, 158, 164, 165, 175, 177, 179, 181, 187, 200, 202, 206, 212, 215, 220, 223, 226, 234, 239, 242, 249, 266, 271, 281, 290, 295, 314, 333, 347, 350, 353, 396, 400, 416, 421, 424, 426, 438, 447, 457, 458, 463, 477, 482, 495, 689, 695, 707, 716, 722, 736, 739, 757, 777, 777, 791, 796, 800, 814, 819, 830, 844, 844], "q = (0, 1/2, 1/2)": [45, 51, 61, 63, 64, 73, 74, 88, 88, 93, 94, 96, 101, 104, 108, 108, 112, 114, 117, 119, 127, 128, 129, 137, 141, 143, 148, 153, 153, 158, 158, 165, 172, 180, 188, 188, 199, 201, 205, 215, 218, 221, 226, 229, 236, 236, 239, 250, 256, 270, 282, 288, 296, 317, 340, 342, 353, 357, 396, 401, 414, 415, 425, 428, 434, 450, 457, 464, 474, 476, 487, 496, 688, 695, 704, 719, 720, 734, 741, 750, 773, 782, 793, 798, 801, 804, 817, 829, 842, 844], "q = (1/2, 0, 0)": [47, 53, 57, 62, 72, 79, 82, 85, 88, 90, 92, 92, 98, 101, 104, 105, 110, 114, 120, 121, 126, 130, 133, 135, 141, 148, 151, 156, 160, 162, 165, 168, 173, 184, 187, 191, 199, 199, 205, 206, 221, 222, 223, 227, 228, 235, 241, 253, 263, 269, 280, 283, 302, 310, 336, 344, 352, 353, 396, 399, 419, 419, 427, 429, 436, 444, 453, 458, 466, 478, 489, 495, 695, 696, 703, 711, 720, 726, 745, 749, 772, 784, 789, 794, 794, 804, 829, 830, 842, 851], "q = (1/2, 0, 1/2)": [47, 52, 57, 57, 60, 67, 74, 82, 88, 89, 89, 93, 95, 103, 107, 111, 114, 117, 122, 124, 124, 130, 132, 138, 141, 151, 155, 156, 159, 163, 169, 171, 175, 179, 184, 188, 195, 203, 210, 214, 215, 217, 223, 226, 228, 233, 236, 259, 261, 265, 279, 283, 299, 314, 332, 348, 349, 352, 393, 400, 416, 424, 424, 429, 440, 446, 455, 458, 465, 477, 489, 496, 689, 695, 702, 717, 724, 736, 741, 746, 755, 784, 794, 796, 801, 807, 822, 836, 842, 846], "q = (1/2, 1/2, 1/2)": [50, 55, 62, 66, 73, 75, 75, 77, 82, 83, 86, 87, 92, 99, 106, 111, 116, 120, 122, 124, 127, 128, 137, 139, 142, 145, 147, 151, 159, 160, 164, 167, 169, 187, 189, 193, 197, 206, 207, 216, 217, 219, 220, 224, 229, 232, 243, 254, 256, 263, 277, 282, 296, 315, 338, 344, 352, 355, 398, 400, 415, 417, 427, 431, 438, 447, 456, 460, 468, 480, 489, 496, 695, 700, 704, 712, 724, 731, 743, 744, 746, 788, 798, 799, 803, 811, 823, 825, 839, 846], "q = (1/2, 1/2, 0)": [55, 60, 62, 68, 70, 75, 79, 82, 87, 90, 91, 95, 96, 101, 103, 110, 114, 114, 119, 123, 123, 130, 133, 136, 144, 145, 150, 151, 156, 159, 161, 171, 172, 181, 183, 190, 196, 202, 204, 214, 219, 223, 224, 228, 232, 235, 244, 246, 259, 263, 277, 286, 295, 317, 341, 344, 354, 356, 396, 402, 414, 416, 429, 432, 440, 442, 459, 459, 468, 477, 491, 496, 689, 696, 696, 720, 731, 735, 738, 746, 755, 779, 795, 797, 799, 815, 822, 827, 841, 847]}, "dispersion_cm-1": {"(ζ, 0, 0)": {"ζ = 0": [0, 0, 0, 63, 64, 79, 82, 84, 90, 93, 96, 102, 102, 103, 108, 108, 114, 118, 121, 123, 124, 130, 135, 139, 141, 148, 150, 155, 158, 163, 167, 170, 171, 180, 181, 191, 194, 200, 208, 209, 216, 222, 225, 229, 236, 242, 252, 254, 258, 268, 278, 281, 296, 309, 336, 344, 352, 353, 399, 401, 416, 417, 423, 432, 435, 442, 455, 459, 465, 478, 486, 496, 689, 696, 709, 713, 718, 732, 742, 758, 765, 782, 788, 799, 801, 812, 815, 826, 845, 849], "ζ = 1/4*": [26, 33, 47, 63, 69, 77, 79, 84, 90, 91, 94, 98, 99, 104, 105, 108, 113, 114, 116, 120, 129, 131, 135, 138, 140, 146, 149, 155, 160, 162, 167, 170, 173, 182, 185, 187, 196, 200, 205, 210, 218, 223, 224, 228, 231, 238, 249, 254, 260, 269, 278, 283, 299, 310, 336, 344, 352, 353, 396, 401, 417, 418, 425, 429, 437, 443, 454, 460, 465, 478, 488, 495, 691, 696, 706, 712, 719, 730, 744, 750, 772, 785, 788, 794, 801, 803, 825, 828, 844, 850], "ζ = 1/2": [47, 53, 57, 62, 72, 79, 82, 85, 88, 90, 92, 92, 98, 101, 104, 105, 110, 114, 120, 121, 126, 130, 133, 135, 141, 148, 151, 156, 160, 162, 165, 168, 173, 184, 187, 191, 199, 199, 205, 206, 221, 222, 223, 227, 228, 235, 241, 253, 263, 269, 280, 283, 302, 310, 336, 344, 352, 353, 396, 399, 419, 419, 427, 429, 436, 444, 453, 458, 466, 478, 489, 495, 695, 696, 703, 711, 720, 726, 745, 749, 772, 784, 789, 794, 794, 804, 829, 830, 842, 851]}, "(0, ζ, 0)": {"ζ = 0": [0, 0, 0, 59, 63, 79, 82, 84, 90, 93, 96, 101, 102, 103, 105, 108, 118, 119, 121, 124, 124, 129, 133, 135, 141, 148, 150, 155, 157, 163, 167, 170, 170, 179, 180, 185, 194, 200, 209, 211, 214, 222, 229, 236, 236, 243, 252, 254, 258, 263, 281, 283, 296, 311, 336, 344, 350, 353, 398, 399, 415, 416, 423, 432, 435, 442, 455, 464, 475, 478, 483, 496, 689, 695, 708, 713, 732, 735, 742, 742, 765, 788, 789, 799, 801, 809, 815, 820, 844, 845], "ζ = 1/4*": [23, 28, 45, 57, 71, 78, 82, 83, 88, 89, 95, 96, 102, 103, 106, 111, 116, 116, 117, 120, 123, 129, 135, 140, 142, 146, 148, 155, 160, 161, 162, 164, 168, 179, 180, 182, 196, 205, 210, 212, 216, 224, 229, 234, 238, 242, 250, 253, 258, 262, 278, 284, 297, 311, 339, 346, 350, 354, 398, 402, 414, 415, 423, 432, 436, 443, 457, 464, 475, 478, 482, 496, 688, 696, 702, 717, 728, 734, 739, 749, 763, 788, 792, 800, 802, 807, 815, 820, 843, 844], "ζ = 1/2": [38, 46, 54, 70, 71, 73, 78, 83, 87, 90, 94, 98, 101, 103, 105, 109, 112, 116, 117, 121, 122, 129, 137, 137, 142, 144, 147, 153, 155, 160, 163, 163, 168, 175, 180, 180, 200, 206, 210, 216, 217, 226, 229, 234, 238, 239, 248, 253, 257, 261, 277, 283, 296, 312, 342, 346, 349, 355, 400, 404, 412, 414, 422, 431, 436, 443, 460, 463, 475, 479, 482, 497, 687, 698, 699, 720, 723, 734, 739, 754, 761, 789, 795, 800, 803, 805, 815, 820, 843, 844]}, "(0, 0, ζ)": {"ζ = 0": [0, 0, 0, 59, 63, 79, 82, 84, 90, 93, 96, 100, 102, 103, 108, 108, 118, 119, 119, 121, 124, 128, 132, 135, 141, 148, 150, 155, 158, 164, 167, 169, 170, 180, 180, 193, 196, 200, 208, 209, 214, 222, 225, 229, 236, 237, 252, 256, 258, 266, 281, 284, 296, 313, 336, 344, 350, 353, 399, 399, 416, 416, 423, 435, 436, 440, 455, 460, 467, 478, 478, 496, 689, 693, 708, 713, 726, 732, 742, 765, 765, 786, 788, 796, 801, 814, 815, 827, 844, 845], "ζ = 1/4*": [23, 29, 41, 57, 63, 71, 79, 83, 90, 93, 96, 99, 101, 104, 105, 110, 112, 117, 120, 123, 126, 129, 133, 138, 141, 143, 145, 156, 158, 164, 167, 170, 175, 178, 183, 191, 195, 202, 207, 211, 215, 222, 223, 230, 232, 238, 247, 251, 263, 270, 280, 287, 296, 313, 335, 347, 348, 354, 397, 400, 415, 419, 424, 430, 437, 445, 456, 460, 465, 477, 480, 496, 689, 694, 708, 714, 724, 734, 740, 761, 770, 784, 789, 796, 801, 814, 817, 828, 844, 844], "ζ = 1/2": [39, 50, 55, 58, 60, 61, 82, 82, 85, 93, 94, 97, 100, 106, 107, 108, 110, 116, 121, 122, 124, 129, 132, 133, 141, 145, 148, 152, 158, 164, 165, 175, 177, 179, 181, 187, 200, 202, 206, 212, 215, 220, 223, 226, 234, 239, 242, 249, 266, 271, 281, 290, 295, 314, 333, 347, 350, 353, 396, 400, 416, 421, 424, 426, 438, 447, 457, 458, 463, 477, 482, 495, 689, 695, 707, 716, 722, 736, 739, 757, 777, 777, 791, 796, 800, 814, 819, 830, 844, 844]}}, "density_of_states": {"bin_width_cm-1": 50, "percent_of_modes": [2, 13, 15, 12, 11, 7, 4, 3, 7, 7, 0, 0, 0, 2, 6, 5, 6, 0]}, "mean_frequency_cm-1": 334, "mean_frequency_by_element_cm-1": {"Sr": 126, "Ni": 209, "Se": 259, "O": 419}, "debye_temperature_of_the_mean_frequency_K": 641, "widest_gap_cm-1": 190, "branch_groups": [{"branches": 53, "range_cm-1": [0, 302], "kinetic_energy_percent": {"O": 42, "Se": 25, "Sr": 22, "Ni": 10}}, {"branches": 1, "range_cm-1": [308, 318], "kinetic_energy_percent": {"O": 82, "Ni": 12}}, {"branches": 4, "range_cm-1": [332, 359], "kinetic_energy_percent": {"O": 87, "Se": 10}}, {"branches": 2, "range_cm-1": [393, 405], "kinetic_energy_percent": {"O": 93}}, {"branches": 12, "range_cm-1": [412, 497], "kinetic_energy_percent": {"O": 87, "Se": 11}}, {"branches": 18, "range_cm-1": [687, 851], "kinetic_energy_percent": {"O": 85, "Se": 15}}], "zero_point_energy_meV_per_atom": 62.1, "vibrational_free_energy_meV_per_atom": {"50 K": 62, "100 K": 59, "200 K": 47, "298 K": 26, "600 K": -74, "1000 K": -263}, "vibrational_entropy_J_per_K_mol_atoms": {"50 K": 2.3, "100 K": 7.5, "200 K": 16.7, "298 K": 23.8, "600 K": 38.9, "1000 K": 51.0}, "isochoric_heat_capacity_J_per_K_mol_atoms": {"50 K": 4.7, "100 K": 10.3, "200 K": 16.3, "298 K": 19.5, "600 K": 23.1, "1000 K": 24.2}, "isochoric_specific_heat_at_298_K_J_per_g_K": 0.475, "mean_on_site_force_constant_N_per_m": {"Sr": 99, "Ni": 179, "Se": 571, "O": 224}, "rms_displacement_along_one_axis_at_298_K_Å": {"Sr": 0.101, "Ni": 0.09, "Se": 0.092, "O": 0.12}, "rms_displacement_along_one_axis_at_0_K_Å": {"Sr": 0.043, "Ni": 0.043, "Se": 0.04, "O": 0.065}, "rms_displacement_by_axis_at_298_K_Å": {"Sr": {"a": 0.107, "b": 0.103, "c": 0.094}, "Ni": {"a": 0.088, "b": 0.094, "c": 0.09}, "Se": {"a": 0.096, "b": 0.088, "c": 0.091}, "O": {"a": 0.121, "b": 0.122, "c": 0.12}}}, "ground_state": {"method": "r²SCAN+U", "program": "dft", "energy_above_hull_meV_per_atom": 0, "magnetic_order": "antiferromagnetic"}, "notes_on_the_results": {"notes": ["The zone's boundary is listed only where a wave doubles the cell. The softest mode there has 39% of its kinetic energy on Se, 29% on Sr, 21% on O and 11% on Ni.", "The forces are those of its calculated antiferromagnetic order at 0 K."]}, "run_times": {"this_property": ["r²SCAN+U single point, 415 runs (spin-polarised): from 42 s (60 atoms, 32 k-points) to 7.1 min (120 atoms, 16 k-points) on 16 vCPUs, summing to 15 h.", "PBEsol+U single point, 2 runs (60 atoms, spin-polarised): 20 s (12 k-points) and 69 s (60 k-points) on 16 vCPUs (AMD EPYC).", "PBEsol+U relaxation (60 atoms, 12 k-points, spin-polarised, 7 steps): 43 s on 16 vCPUs (AMD EPYC).", "PBEsol+U single point with band energies, 2 runs (60 atoms, 60 k-points, spin-polarised): 1.9 min (bands at 37 k-points) and 2.8 min (bands at 70 k-points) on 16 vCPUs (AMD EPYC).", "PBEsol+U DFPT permittivity and Born charges with their ground state (60 atoms, 12 k-points, further k-points of its own for the field's response, spin-polarised): 3.5 min on 16 vCPUs (AMD EPYC).", "phonopy, phonon spectrum and thermal properties from given force constants (30 atoms): 15 s on 4 vCPUs (AMD EPYC).", "phonopy, phonon density of states from given force constants (30 atoms): 14 s on 4 vCPUs (Intel Xeon).", "phonopy, phonon dispersion from given force constants (30 atoms): 2 s on 4 vCPUs (Intel Xeon).", "Together these used 240 vCPU-hours."]}}